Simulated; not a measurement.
{"material": "amorphous Zn₆₃In₃₇ oxide", "nominal_atomic_percent": {"In": 16.93, "O": 54.23, "Zn": 28.83}, "how_its_cells_were_made": "The learned potential PET-MAD-S 1.6 cooled 6 melts of about 99 atoms (starting temperature 2900 to 3300 K) at 65 to 73 K/ps, with its pressure corrected to DFT's, to 45% of their starting temperature, and then to 300 K in a few ps. VASP, in r²SCAN+rVV10 without spin, then relaxed each glass's atoms and volume at 0 K. Springs kept the hot anions from pairing. So fast a quench leaves more disorder than a real glass has, and the composition may really crystallise or unmix.", "cell": "Number 6 of 6. One cell's values scatter about the glass's.", "atoms_in_the_cell": {"In": 16, "O": 53, "Zn": 29}, "structure": {"method": "A learned potential's quench, last relaxed in r²SCAN+rVV10 by our DFT code.", "cubic_cell_side_angstrom": 10.7, "positions_angstrom": {"In": [[5.12, 8.31, 5.57], [6.35, 8.0, 2.65], [3.35, 2.95, 4.8], [8.14, 1.52, 10.31], [2.68, 0.03, 3.45], [10.53, 0.84, 5.6], [7.36, 10.58, 7.76], [1.43, 5.37, 2.36], [8.43, 10.65, 2.83], [2.22, 7.41, 7.85], [10.64, 2.3, 2.16], [6.44, 5.05, 5.09], [9.07, 6.81, 7.77], [8.58, 3.59, 7.35], [2.88, 0.1, 6.72], [0.56, 8.22, 4.9]], "O": [[9.45, 2.94, 9.65], [4.62, 9.48, 2.31], [9.18, 3.83, 2.14], [8.13, 7.5, 9.45], [5.82, 6.5, 1.36], [5.94, 10.31, 9.43], [1.99, 8.82, 3.49], [3.08, 6.38, 1.64], [1.64, 3.17, 9.01], [0.18, 7.9, 8.51], [7.28, 9.52, 1.36], [10.02, 5.0, 7.84], [0.85, 0.12, 9.46], [8.45, 4.18, 5.14], [6.23, 1.83, 0.25], [0.96, 9.89, 6.39], [1.52, 6.83, 6.02], [5.09, 4.02, 8.67], [4.0, 1.55, 7.69], [1.45, 0.8, 1.9], [1.98, 1.32, 5.09], [2.33, 8.38, 0.05], [9.41, 0.88, 1.17], [3.02, 4.76, 3.76], [7.19, 5.43, 7.13], [5.11, 7.03, 9.41], [7.43, 4.75, 10.69], [9.69, 9.29, 3.8], [9.65, 1.55, 3.88], [4.05, 1.65, 3.21], [6.78, 9.37, 4.24], [9.02, 10.31, 6.52], [5.23, 3.44, 5.56], [3.7, 0.66, 0.17], [2.53, 4.08, 6.43], [9.31, 7.33, 5.78], [10.36, 2.34, 7.02], [5.47, 6.74, 4.25], [8.8, 10.49, 9.28], [2.51, 5.77, 9.13], [6.34, 4.19, 3.11], [0.15, 6.49, 3.5], [0.14, 5.76, 0.47], [1.46, 3.51, 1.39], [6.92, 1.37, 3.23], [4.16, 6.78, 6.72], [8.16, 6.75, 2.96], [4.15, 10.13, 5.17], [10.14, 8.73, 0.83], [7.26, 2.0, 7.85], [3.27, 9.25, 8.14], [6.45, 8.84, 7.06], [4.37, 3.65, 1.12]], "Zn": [[10.44, 9.78, 8.12], [3.02, 8.31, 1.93], [2.63, 10.08, 9.89], [5.75, 3.8, 10.47], [0.8, 4.02, 7.17], [2.98, 2.2, 1.18], [7.5, 5.22, 1.94], [3.24, 3.88, 8.27], [5.44, 5.82, 7.9], [1.27, 4.59, 10.17], [5.17, 8.75, 8.61], [5.64, 2.52, 2.21], [8.31, 8.91, 5.32], [9.27, 5.82, 4.45], [5.5, 0.19, 3.89], [8.43, 9.03, 10.55], [5.49, 10.4, 0.76], [0.32, 10.44, 0.67], [3.01, 5.78, 5.43], [9.73, 7.76, 2.41], [9.36, 4.47, 0.18], [4.81, 1.25, 9.41], [3.58, 6.69, 10.51], [0.25, 1.87, 8.94], [8.11, 2.94, 3.65], [5.56, 2.68, 7.24], [0.52, 7.54, 10.42], [4.56, 5.24, 2.38], [6.76, 6.58, 10.35]]}}, "density": {"method": "The volume that VASP's r²SCAN+rVV10 gave after the learned potential's quench.", "known_error": "It was 4% from the measured density (root mean square) in 45 oxide glasses and dense films.", "g_per_cm3": 6.21}, "thermal_conductivity": {"method": "Calculated by the harmonic theory of Allen and Feldman, in r²SCAN+rVV10 without spin, by our plane-wave PAW DFT code. That relaxed the cell's atoms again at its volume, to 0.003 eV/Å, and found its force constants by perturbation theory, at 500 eV and Γ. They were interpolated to 4×4×4 wavevectors, with the long-ranged forces of the Born charges. A mode's diffusivity sums its couplings to the others by the heat flux, and we gave that sum's delta function a Gaussian's standard deviation of 0.93 meV, which is four spacings of the lower half of the modes. The modes have Bose–Einstein statistics, and the structure is frozen at every temperature. Anharmonicity, the long free paths of sound waves, any electrons' heat and a film's interfaces are left out.", "known_error": "It usually reads low, and it failed its check on films. For about 55 bulk oxide glasses at room temperature, it gave a median 0.8 of the measured value, and 0.65 to 1.1 for eight in ten. About a quarter of those were measured as diffusivities, which we multiplied by our own heat capacities. For 19 oxide and nitride films the median was 0.8 too, but that range was 0.5 to 1.6, and it predicted the changes between one laboratory's films no better than assuming none. In–Zn and In–Ga–Zn oxides read 0.45 to 0.75, and no oxide of Hf or Zr could be checked. Other temperatures are nearly unchecked, and the cold values can be much lower still, as Si₃N₄'s was at 100 K.", "at_300_k_w_per_m_k": 0.815, "along_x_y_and_z_at_300_k_w_per_m_k": [0.82, 0.831, 0.794], "by_temperature_w_per_m_k": {"100 K": 0.495, "150 K": 0.629, "200 K": 0.717, "250 K": 0.775, "300 K": 0.815, "400 K": 0.862, "500 K": 0.887, "600 K": 0.902}}, "dielectric_response": {"method": "Perturbation theory in r²SCAN+rVV10 by our DFT code, on a shifted 2×2×2 mesh, with the ions' part from the harmonic modes at Γ. One soft mode can dominate that part in a cell.", "known_error": "These weren't themselves checked against measurements. In 356 oxide cells both constants were a median 2% above those of a method in VASP, whose static constant erred by about 25% against measured oxides. That one was 1.6 to 1.8 times too high for five of nine films with much La or Zr, and only 0.4 to 0.6 of the four highest measured constants, those of Nb₂O₅, SrTa₂O₆, LaLuO₃ and a bismuth borate.", "electronic_dielectric_constant": 4.54, "static_dielectric_constant": 15.4, "mean_born_charges_e": {"In": 3.2, "O": -2.13, "Zn": 2.12}}, "run_times": ["r²SCAN+rVV10 relaxation, perturbation theory with a field and Allen–Feldman sums in our DFT code (98 atoms): 865 s on 16 vCPUs (AMD EPYC)."]}